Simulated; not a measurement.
{"material": "amorphous SiO₂/largely crystalline HfO₂ with an oxide layer of 50% Ga and 50% Sn", "family": "dipole layers between amorphous silica and largely crystalline hafnia", "design": {"dopant": "Sn", "codopant": "Ga", "share": 50}, "added_cations_1e14_per_cm2": {"Ga": 3.63, "Sn": 3.63}, "method": "Learned potentials made this structure. NEP89 quenched the two films, and PET-MAD relaxed them, and then, with every mass set to 25 u, melted the middle of the stack at 5000 K, held it at 3200 K for 4.5 ps, cooled it to 1400 K in 9 ps and then to 100 K, and relaxed it. r²SCAN at 500 eV (PAW, Γ point, dipole correction) then relaxed it for up to 12 steps, towards 0.12 eV/Å. Atoms tagged 0 stayed where the potentials put them, and those tagged 2 moved as one body. The undoped stacks' and crystalline oxides' values were calculated beforehand in the DFT code, with the same PAW files. A threshold shift is the vacuum step of a blank, which is the same stack with a layer of HfO₂, less this stack's.", "check_against_measurements": "This method missed its check: for six elements, differences between mean shifts were 0.32 V off, where 0.25 was allowed and predicting no change gives 0.44. That supports a large change's direction, and not its size. The other quantities are unchecked. No measured shift was compared for Ga. No measured shift was compared for Sn.", "limits": "There is no silicon channel, gate metal or fixed charge, and the layer was put at the interface by hand. The potentials have no explicit long-range electrostatics. PET-MAD's energies favour large dipoles more than r²SCAN's do, so it probably exaggerates differences between layers. The slab's free faces can set its gap. The melt's height is fixed by an assumed volume for each oxide, which the added thickness mostly repeats.", "note": "This is one small glass. Its step scatters from glass to glass by 0.6 to 1.2 V, depending on the layer, so only the mean of many is a prediction. A state's shares are as the DFT code divides it among the atoms, and another division would give other shares.", "zero_of_the_shifts": "The blank only adds HfO₂ to HfO₂, which should shift nothing, yet its vacuum step lies 0.26 ± 0.05 V from that of the stack with no layer, for an unknown cause. So the zero of these shifts is unsure by about that much, and those from the blank were mostly more negative than the measured ones.", "threshold_shift_of_all_cells_V": {"mean": 0.035, "standard_error": 0.071, "cells": 122, "mean_from_the_stack_with_no_layer": 0.296}, "r2SCAN": {"vacuum_step_hafnia_less_silica_eV": -0.859, "slab_gap_eV": 3.129, "highest_filled_state_shares": {"O": 0.95, "Si": 0.0, "Hf": 0.05, "Sn": 0.0, "Ga": 0.0}, "lowest_empty_state_shares": {"O": 0.58, "Si": 0.04, "Hf": 0.05, "Sn": 0.29, "Ga": 0.05}, "threshold_shift_V": -0.431, "largest_force_left_eV_per_angstrom": 0.097, "dopants": {"Ga": {"effective_coordination_number": 4.34, "oxygen_bond_angstrom": 1.89, "share_of_its_oxygens_on_Si": 0.25, "share_of_its_oxygens_on_Hf": 0.69}, "Sn": {"effective_coordination_number": 4.6, "oxygen_bond_angstrom": 1.995, "share_of_its_oxygens_on_Si": 0.35, "share_of_its_oxygens_on_Hf": 0.47}}, "Si_O_Si_bridges": 41, "oxygens_on_one_Si": 13, "O_O_bonds": 0}, "structure_from_the_learned_potentials": {"cell_angstrom": [10.5, 10.5, 29.0], "elements": "O Si O Si O O O Si Si Si Si O O O O O O O Si O O O O O O O O Si Si O O O Si Si Si Si O O O O O Si O Si Si O O Si O O O Si Si Si O O Si O O O O O O O O O O Si Si O O Si O O O Hf Hf O O O O Hf Hf O O Hf O O O Hf Hf O Hf O O O O O O Hf Hf Hf O Hf Hf O O O O O O O O O Hf Hf Hf O O O O Hf Hf O O O Hf O O Hf O Hf Hf O Hf O O O O Hf O O O O O Sn Ga O O Sn O Ga O Sn O O Ga O O Sn O O O O Ga O", "tags": "0001110010001000011100110010001011000011000011100001111111001111101111101221112211222212211111211122221112111111111222212222221111212121221222221111111111111111111111", "positions_angstrom": [[5.39, 8.342, 5.903], [2.246, 3.444, 5.986], [2.34, 6.485, 7.971], [1.114, 8.724, 11.796], [0.7, 5.245, 11.414], [4.917, 0.63, 10.627], [1.194, 2.421, 5.269], [0.856, 8.887, 6.485], [7.509, 5.808, 9.628], [4.861, 2.137, 6.601], [2.404, 6.354, 6.342], [0.125, 1.775, 7.594], [7.661, 9.866, 10.492], [1.341, 10.381, 6.048], [5.27, 7.155, 8.218], [6.27, 3.005, 6.613], [5.158, 4.375, 8.461], [1.771, 1.857, 9.72], [1.731, 1.129, 11.164], [6.723, 7.884, 12.47], [3.773, 2.955, 5.694], [7.704, 4.504, 8.497], [5.269, 1.525, 13.356], [4.204, 7.128, 12.359], [3.962, 6.274, 5.973], [1.108, 8.76, 8.082], [2.074, 7.568, 10.686], [6.443, 4.4, 7.466], [5.823, 9.786, 6.516], [7.312, 9.922, 5.927], [6.812, 1.518, 9.093], [1.628, 7.661, 5.746], [5.24, 8.312, 11.987], [4.505, 0.707, 12.218], [0.986, 2.712, 8.574], [5.941, 8.342, 9.074], [6.418, 5.698, 6.474], [5.719, 9.681, 8.145], [1.506, 10.027, 10.938], [10.044, 8.468, 11.792], [4.353, 1.982, 8.152], [0.433, 1.247, 6.09], [5.031, 0.62, 6.043], [8.786, 10.09, 6.48], [9.455, 1.967, 11.815], [5.1, 8.477, 10.4], [1.831, 8.553, 13.212], [1.553, 7.498, 8.984], [9.752, 8.802, 6.217], [9.444, 0.815, 5.628], [1.853, 4.984, 5.651], [2.983, 6.302, 11.682], [10.336, 5.272, 10.05], [9.612, 10.269, 17.602], [9.15, 3.455, 12.304], [9.134, 1.534, 10.255], [5.257, 1.774, 9.533], [3.547, 5.28, 10.568], [0.121, 3.906, 9.221], [8.699, 10.322, 8.095], [7.376, 7.425, 9.259], [6.193, 5.484, 10.546], [7.455, 2.437, 14.488], [0.215, 6.624, 9.237], [0.542, 1.749, 12.02], [2.088, 3.343, 7.585], [8.633, 4.477, 16.446], [8.085, 0.55, 9.456], [4.943, 4.59, 10.046], [5.02, 3.063, 10.533], [2.994, 1.292, 12.138], [5.295, 6.881, 6.616], [2.243, 1.685, 19.444], [7.801, 0.574, 23.727], [7.472, 9.324, 21.914], [10.358, 5.744, 19.618], [4.076, 2.207, 19.5], [3.869, 4.121, 19.239], [10.241, 0.579, 23.676], [4.944, 9.33, 21.717], [0.632, 6.207, 14.93], [7.502, 4.085, 18.208], [1.11, 4.074, 22.202], [2.55, 4.072, 23.729], [4.991, 7.578, 23.676], [8.946, 5.824, 23.302], [6.45, 4.282, 19.985], [7.8, 4.074, 23.731], [2.223, 2.324, 21.915], [0.538, 2.604, 18.892], [5.072, 1.935, 15.322], [2.313, 5.814, 13.069], [4.999, 5.702, 19.542], [0.813, 6.195, 17.808], [2.551, 0.573, 23.728], [3.837, 6.339, 15.671], [3.791, 7.196, 18.566], [5.551, 0.451, 19.856], [7.473, 2.325, 21.915], [3.695, 5.823, 23.304], [3.696, 9.322, 23.302], [6.36, 4.075, 22.204], [6.185, 5.91, 17.877], [7.268, 7.695, 17.707], [7.357, 7.269, 14.364], [2.223, 9.324, 21.914], [6.054, 7.566, 20.049], [6.098, 7.767, 15.855], [0.998, 7.426, 20.067], [1.076, 4.215, 20.111], [3.792, 3.644, 14.97], [5.519, 9.058, 17.867], [8.741, 6.496, 18.47], [0.124, 9.015, 17.603], [1.732, 8.125, 18.309], [1.109, 0.574, 22.203], [8.946, 2.324, 23.304], [10.241, 4.079, 23.673], [10.195, 2.331, 21.718], [8.538, 7.494, 16.082], [7.801, 7.574, 23.728], [1.11, 7.574, 22.2], [8.946, 9.324, 23.303], [2.55, 7.572, 23.727], [10.194, 9.333, 21.717], [10.194, 5.833, 21.717], [4.61, 9.063, 19.688], [6.336, 5.45, 14.349], [6.062, 3.693, 16.304], [9.839, 6.047, 16.463], [2.223, 5.822, 21.914], [6.437, 0.572, 17.93], [6.36, 7.574, 22.203], [2.809, 9.532, 19.172], [6.36, 0.573, 22.202], [8.091, 9.652, 18.006], [7.473, 5.823, 21.916], [10.242, 7.579, 23.673], [6.436, 0.436, 15.873], [3.696, 2.323, 23.304], [4.945, 2.33, 21.72], [4.99, 4.078, 23.675], [4.991, 0.575, 23.675], [4.944, 5.832, 21.719], [1.197, 3.12, 17.148], [2.052, 2.737, 15.445], [8.456, 9.4, 12.088], [8.764, 0.758, 12.71], [0.582, 3.342, 14.35], [2.31, 7.199, 14.625], [8.141, 9.212, 13.964], [7.64, 4.165, 14.882], [10.062, 0.883, 18.667], [8.135, 0.606, 14.71], [8.812, 5.617, 14.074], [4.749, 1.688, 17.653], [4.966, 4.952, 15.496], [4.67, 9.643, 12.689], [9.371, 3.997, 18.972], [10.466, 4.788, 13.206], [3.207, 1.175, 15.379], [9.495, 0.442, 16.114], [7.492, 2.146, 18.211], [2.64, 8.384, 16.278], [4.392, 7.801, 16.771], [8.819, 5.556, 10.505]]}, "structure_after_r2SCAN": {"cell_angstrom": [10.5, 10.5, 29.0], "elements": "O Si O Si O O O Si Si Si Si O O O O O O O Si O O O O O O O O Si Si O O O Si Si Si Si O O O O O Si O Si Si O O Si O O O Si Si Si O O Si O O O O O O O O O O Si Si O O Si O O O Hf Hf O O O O Hf Hf O O Hf O O O Hf Hf O Hf O O O O O O Hf Hf Hf O Hf Hf O O O O O O O O O Hf Hf Hf O O O O Hf Hf O O O Hf O O Hf O Hf Hf O Hf O O O O Hf O O O O O Sn Ga O O Sn O Ga O Sn O O Ga O O Sn O O O O Ga O", "tags": "0001110010001000011100110010001011000011000011100001111111001111101111101221112211222212211111211122221112111111111222212222221111212121221222221111111111111111111111", "positions_angstrom": [[5.39, 8.342, 5.903], [2.246, 3.444, 5.986], [2.34, 6.485, 7.971], [1.061, 8.705, 11.72], [0.698, 5.286, 11.37], [4.879, 0.612, 10.576], [1.194, 2.421, 5.269], [0.856, 8.887, 6.485], [7.504, 5.805, 9.628], [4.861, 2.137, 6.601], [2.404, 6.354, 6.342], [0.125, 1.775, 7.594], [7.577, 9.85, 10.415], [1.341, 10.381, 6.048], [5.27, 7.155, 8.218], [6.27, 3.005, 6.613], [5.158, 4.375, 8.461], [1.772, 1.86, 9.709], [1.697, 1.085, 11.124], [6.71, 7.873, 12.318], [3.773, 2.955, 5.694], [7.704, 4.504, 8.497], [5.25, 1.558, 13.255], [4.185, 7.14, 12.323], [3.962, 6.274, 5.973], [1.108, 8.76, 8.082], [2.07, 7.552, 10.642], [6.443, 4.4, 7.466], [5.823, 9.786, 6.516], [7.312, 9.922, 5.927], [6.796, 1.538, 9.07], [1.628, 7.661, 5.746], [5.21, 8.319, 11.923], [4.48, 0.695, 12.166], [0.986, 2.712, 8.574], [5.941, 8.342, 9.074], [6.418, 5.698, 6.474], [5.719, 9.681, 8.145], [1.466, 9.995, 10.849], [9.996, 8.435, 11.677], [4.353, 1.982, 8.152], [0.433, 1.247, 6.09], [5.031, 0.62, 6.043], [8.786, 10.09, 6.48], [9.428, 1.926, 11.741], [5.018, 8.478, 10.346], [1.784, 8.51, 13.118], [1.553, 7.498, 8.984], [9.752, 8.802, 6.217], [9.444, 0.815, 5.628], [1.853, 4.984, 5.651], [2.989, 6.292, 11.632], [10.329, 5.286, 10.012], [9.576, 10.164, 17.413], [9.14, 3.436, 12.156], [9.135, 1.499, 10.182], [5.247, 1.775, 9.525], [3.551, 5.29, 10.507], [0.121, 3.906, 9.221], [8.699, 10.322, 8.095], [7.363, 7.42, 9.27], [6.204, 5.455, 10.552], [7.53, 2.396, 14.309], [0.201, 6.626, 9.185], [0.504, 1.679, 11.989], [2.088, 3.343, 7.585], [8.585, 4.444, 16.238], [8.05, 0.547, 9.42], [4.948, 4.58, 10.045], [5.008, 3.054, 10.532], [2.954, 1.227, 12.101], [5.295, 6.881, 6.616], [2.209, 1.597, 19.209], [7.82, 0.503, 23.436], [7.492, 9.253, 21.622], [10.373, 5.664, 19.351], [4.035, 2.127, 19.285], [3.846, 4.035, 18.984], [10.261, 0.508, 23.385], [4.963, 9.26, 21.426], [0.531, 6.229, 14.698], [7.491, 3.987, 17.974], [1.129, 4.003, 21.911], [2.569, 4.002, 23.438], [5.01, 7.508, 23.384], [8.966, 5.753, 23.011], [6.421, 4.199, 19.724], [7.82, 4.003, 23.44], [2.242, 2.253, 21.623], [0.455, 2.481, 18.728], [4.979, 1.873, 15.231], [2.365, 5.736, 13.002], [4.966, 5.609, 19.274], [0.804, 6.13, 17.54], [2.57, 0.502, 23.437], [3.759, 6.267, 15.562], [3.768, 7.143, 18.359], [5.526, 0.383, 19.619], [7.492, 2.254, 21.624], [3.714, 5.752, 23.012], [3.715, 9.252, 23.011], [6.379, 4.005, 21.912], [6.14, 5.796, 17.605], [7.196, 7.61, 17.581], [7.302, 7.213, 14.221], [2.242, 9.253, 21.623], [6.101, 7.499, 19.72], [6.02, 7.722, 15.668], [1.002, 7.356, 19.802], [1.088, 4.142, 19.83], [3.69, 3.582, 14.924], [5.462, 9.031, 17.636], [8.72, 6.422, 18.262], [0.062, 8.892, 17.348], [1.7, 8.072, 18.065], [1.128, 0.503, 21.912], [8.966, 2.254, 23.013], [10.261, 4.008, 23.381], [10.215, 2.26, 21.427], [8.446, 7.439, 15.923], [7.82, 7.503, 23.437], [1.13, 7.503, 21.909], [8.965, 9.253, 23.012], [2.57, 7.502, 23.435], [10.214, 9.262, 21.426], [10.213, 5.762, 21.426], [4.555, 8.988, 19.435], [6.244, 5.403, 14.192], [6.023, 3.597, 16.093], [9.769, 6.023, 16.262], [2.242, 5.752, 21.623], [6.436, 0.5, 17.739], [6.379, 7.503, 21.911], [2.78, 9.495, 18.892], [6.379, 0.503, 21.911], [8.048, 9.571, 17.808], [7.492, 5.752, 21.625], [10.261, 7.508, 23.382], [6.394, 0.393, 15.685], [3.715, 2.252, 23.013], [4.964, 2.259, 21.429], [5.01, 4.007, 23.384], [5.01, 0.505, 23.383], [4.963, 5.762, 21.428], [1.063, 2.985, 16.97], [1.961, 2.639, 15.293], [8.393, 9.337, 11.986], [8.715, 0.704, 12.587], [0.525, 3.338, 14.225], [2.27, 7.132, 14.493], [8.103, 9.159, 13.85], [7.558, 4.119, 14.692], [10.04, 0.722, 18.522], [8.098, 0.56, 14.57], [8.724, 5.591, 13.906], [4.731, 1.613, 17.445], [4.902, 4.896, 15.364], [4.68, 9.644, 12.66], [9.341, 3.918, 18.767], [10.393, 4.772, 13.1], [3.12, 1.088, 15.204], [9.474, 0.38, 15.948], [7.526, 2.055, 17.959], [2.614, 8.376, 16.07], [4.352, 7.786, 16.55], [8.822, 5.574, 10.489]]}, "run_times": ["melt and quench of 2 cells with the learned potential PET-MAD, 64 runs (166 atoms): 2,485 to 5,979 s each on 4 vCPUs (AMD EPYC, Intel Xeon).", "r²SCAN relaxation, 128 runs (166 atoms): 150 to 1,558 s each on 16 vCPUs (AMD EPYC, Intel Xeon).", "HSE06 single point, 4 runs (166 atoms): 434 to 637 s each on 16 vCPUs (AMD EPYC)."]}